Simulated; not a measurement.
{"formula": "YCl3", "space_group": "C2/m", "property": "relaxed structure and ground state", "method": {"name": "BLYP", "program": "dft", "in_general": "The crystal is relaxed with density functional theory in a plane-wave PAW code, using BLYP, a GGA functional, with spin. DFT starts from a learned potential's guess (PET-MAD or PET-OMat) where that lies near the starting structure, and from the starting structure too where the guess goes far. A few collinear magnetic orders are tried wherever a moment survives, and the relaxation keeps the starting symmetry unless such an order lowers it. All this is at 0 K, for perfectly ordered crystals, without zero-point energy, spin–orbit coupling, a Hubbard U or long-range dispersion forces."}, "caution": "Some of these results are doubtful; see the notes after them.", "structure": {"cell": {"a": 7.117, "b": 12.328, "c": 11.056, "beta": 103.11}, "sites": [["Y", "4g", 0, 0.1667, 0], ["Cl", "4i", 0.1692, 0, 0.1405], ["Cl", "8j", 0.2604, 0.1901, 0.8595]], "relaxed_in": "BLYP", "starting_structure": "a measured one from the Crystallography Open Database", "before_relaxation": {"space_group": "C2/m", "cell": {"a": 6.92, "b": 11.94, "c": 6.44, "beta": 111}, "sites": [["Y", "4g", 0, 0.166, 0], ["Cl", "4i", 0.211, 0, 0.247], ["Cl", "8j", 0.229, 0.179, 0.76]]}}, "values": {"volume_Å3_per_atom": 59.05, "density_g_per_cm3": 1.37, "formation_energy_eV_per_atom": -2.45, "band_gap_eV": 5.05, "least_direct_gap_eV": 5.08, "magnetic_order": "none"}, "measured": ["The calculation began from the structure of COD 1528118 (Templeton and Carter, Journal of Physical Chemistry 58, 940, 1954)."], "notes_on_the_results": {"notes": ["Relaxed YCl₃: space group C2/m, 8 atoms in the primitive cell, 59.05 Å³ per atom, 1.37 g/cm³", "Neighbours: Y has 6 Cl at 2.69 Å [YCl₆ octahedron, angles 80 to 98°]. Cl1 has 2 Y at 2.69 Å (100° apart). Cl2 has 2 Y at 2.69 Å (100° apart).", "The strongest bonds, judged by their lengths, form layers, and the shortest contact between those is Cl–Cl at 7.97 Å.", "DFT ends in this structure from a learned potential's guess, which lay near the starting structure.", "Formation energy: −2.450 eV per atom, from hcp Y (space group P6_3/mmc) and Cl₂ molecules.", "Magnetism: no moments survive from a start with parallel spins.", "Band gap (BLYP): 5.05 eV, indirect, from the zone-boundary point k = (0.5, 0.5, 0) to a point near k = (0.56, 0.02, −0.37). The least direct gap is 5.08 eV, at the zone-boundary point k = (0, 1, 0). Here k is in the reciprocal axes of the conventional cell."], "on_the_method": {"caveats": ["Its layers, chains or molecules are all but unbound in this functional, so its volume probably depends on where the relaxation stopped."]}}, "run_times": {"this_calculation": ["BLYP single point (8 atoms, 36 k-points, spin-polarised): 7 s on 4 vCPUs (AMD EPYC).", "BLYP relaxation, 2 runs (8 atoms): 4 s (24 k-points, 2 steps) and 45 s (36 k-points, 28 steps) on 4 vCPUs (AMD EPYC).", "BLYP relaxation (8 atoms, 81 k-points, 2 steps): 12 s on 16 vCPUs (Intel Xeon).", "BLYP single point with band energies, 3 runs (8 atoms, 24 k-points): from 6 s (bands at 15 k-points) to 12 s (bands at 48 k-points) on 4 vCPUs (AMD EPYC), summing to 30 s.", "Together these used 8.9 vCPU-minutes."]}}